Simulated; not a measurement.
{"formula": "TlBaScCl6", "space_group": "P-31c", "property": "orbital make-up of the electronic states", "method": {"name": "r²SCAN+rVV10, with Löwdin's projections of the states", "program": "our DFT code", "known_error": "In our tests on 61 crystals, our DFT code and VASP agreed within 0.05 eV on a centre and 1 point on a share nine times in ten, but another choice of orbitals often changes a share by 10 to 60% of itself, and typically moves a centre by 0.1 eV, or by 0.3 for an early metal's d and 0.7 for a metal's p."}, "notes": ["Our DFT code projects the states on free atoms' orbitals, made orthogonal by Löwdin's method, and our own script averages over energy, so counts and shares are approximate.", "A shell's centre is the mean energy of the middle 80% of its filled states, over all its element's atoms, and its marks are the means around their 10% and 90% points. Its count includes its share of the bonds, so a formally empty shell has one too.", "Energies are from the valence-band top, and states are counted down to −17 eV. A shell may have gaps between its marks, so its centre is a mean and needn't be a level. Weight in a distant band can pull a mark far out, and the centre too.", "The shares of the highest filled and the lowest empty state are means over any states that are degenerate with them. Those within 0.3 eV can differ, since a flatter band nearby can outweigh that state.", "The rest of the states lies in shells that aren't named, such as most elements' outer s, or in no orbital, as between the atoms. Most metals' empty p shells aren't projected on, so their neighbours' counts and shares take in part of that weight.", "The empty d shell of Ba is projected on for the shares, and not for the counts.", "The d shells of Ba and Sc are wide enough to take in part of the neighbours' states, so their weight in the filled states can be too high.", "These states are calculated without spin–orbit coupling, which would split Ba 5p and Tl 6p.", "The remaining notes are on the crystal's structure and ground state.", "The gap of a halide in r²SCAN+rVV10 is typically 25 to 35% too narrow, by our tests."], "values": {"filled_shells": {"Tl 6s": {"electrons_per_atom": 2.0, "centre_eV": -2.87, "lower_mark_eV": -4.3, "upper_mark_eV": -0.4}, "Tl 6p": {"electrons_per_atom": 0.7, "centre_eV": null, "lower_mark_eV": null, "upper_mark_eV": -1.5}, "Ba 5p": {"electrons_per_atom": 6.0, "centre_eV": -11.32, "lower_mark_eV": -11.8, "upper_mark_eV": -11.2}, "Sc 3d": {"electrons_per_atom": 1.5, "centre_eV": null, "lower_mark_eV": null, "upper_mark_eV": -1.8}, "Cl 3p": {"electrons_per_atom": 5.6, "centre_eV": -1.94, "lower_mark_eV": -3.0, "upper_mark_eV": -0.9}}, "shares_within_0.3_eV_of_the_valence_band_top_percent": {"Cl 3p": 67, "Tl 6s": 30, "Sc 3d": 1, "the rest": 2}, "shares_within_0.3_eV_of_the_conduction_band_bottom_percent": {"Sc 3d": 84, "Cl 3p": 8, "Tl 6p": 4, "Ba 5d": 1, "the rest": 3}, "shares_of_the_highest_filled_state_percent": {"Cl 3p": 69, "Tl 6s": 30, "the rest": 1}, "shares_of_the_lowest_empty_state_percent": {"Sc 3d": 80, "Tl 6p": 12, "Cl 3p": 4, "Ba 5d": 2, "the rest": 3}}, "structure": {"cell": {"a": 7.478, "c": 11.736}, "sites": [["Tl", "2b", 0, 0, 0], ["Ba", "2c", "1/3", "2/3", 0.25], ["Sc", "2d", "2/3", "1/3", 0.25], ["Cl", "12i", 0.0572, 0.3961, 0.6282]], "relaxed_in": "r²SCAN+rVV10", "starting_structure": "a calculated one from the Alexandria database"}, "ground_state": {"method": "r²SCAN+rVV10", "program": "our DFT code", "energy_above_hull_meV_per_atom": 71, "magnetic_order": "none"}, "notes_on_the_results": {"notes": ["Part of Tl 6p lies far down, among the s bands, which pull its lower mark down to −14.2 eV, and can pull its centre too, which comes out at −5.05 eV, so neither is given as a value.", "Part of Sc 3d lies far down, among the s bands, which pull its lower mark down to −11.2 eV, and can pull its centre too, which comes out at −3.03 eV, so neither is given as a value.", "The highest energy at which Ba 5p holds most of the states is −11.22 eV, and the next band begins 1.70 eV above that."]}, "run_times": {"this_property": ["Our DFT code, r²SCAN+rVV10 single point with density of states, 2 runs (18 atoms, 48 k-points, 405-point k-mesh for the density of states): 13 to 30 s each on 16 vCPUs.", "Of these, the runs added for the analysis of the shells (methods run: r²SCAN+rVV10) used 8.0 vCPU-minutes.", "Of these, the runs added for the analysis of the band edges (methods run: r²SCAN+rVV10) used 3.5 vCPU-minutes.", "A calculation may also rest on runs that weren't added for it."]}}